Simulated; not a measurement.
{"formula": "NpSbTe", "space_group": "P4/nmm", "property": "electric field gradients and quadrupole couplings", "method": {"name": "r²SCAN+rVV10", "program": "dft", "known_error": "In our tests on 74 crystals, none a known magnet or with a U, 83 quadrupole couplings lay typically 10% from the measured ones, but small ones can be far off, and in four salts with nearly degenerate d orbitals Fe's Mössbauer splittings were mostly 1.6 to 3 times too large."}, "notes": ["The gradients are for atoms at rest. Vzz is the tensor's principal value of largest size. A coupling is the size of eQVzz/h, for the isotope's tabulated quadrupole moment Q (Stone, IAEA, INDC(NDS)-0833, 2021).", "Spin–orbit coupling is left out, which can move the gradients at and beside Np, Sb and Te. In our tests it moved some heavy elements' by next to nothing, and Bi's in Bi₂Se₃ by over half.", "The gradients are those of the magnetic state, whose order, uneven filling of the orbitals or slight distortion can give a site a gradient or an asymmetry that the structure's symmetry forbids. Where it makes a site's atoms differ, the largest is given. An NQR line leaves out the hyperfine field of that order, which would split it.", "The remaining notes are on the crystal's structure and ground state.", "A partly filled 5f shell has several states in r²SCAN, and a calculation can end in one that is up to 0.1 eV per atom above the lowest, with another gap and another ranking of the magnetic orders. In our tests, r²SCAN's volumes for metals with moments on uranium, plutonium or americium ran from 6% too small to 15% too large.", "The ground state's moments on neptunium are the spins alone, without the orbital moments that spin–orbit coupling brings. The real moments on neptunium, and their order, may be quite different, and in many such metals they vanish.", "DFT can miss strong correlation in the 5f bands of neptunium, so the real states at the Fermi level may be quite different.", "r²SCAN+rVV10 can give a metal moments that are too large, or that the real one lacks, and can choose the wrong order."], "caution": "Some of these results are doubtful; see the notes after them.", "structure": {"origin_choice": 2, "cell": {"a": 4.325, "c": 9.305}, "sites": [["Np", "2c", 0.25, 0.25, 0.2749], ["Sb", "2a", 0.75, 0.25, 0], ["Te", "2c", 0.25, 0.25, 0.6283]], "relaxed_in": "r²SCAN+rVV10", "starting_structure": "a calculated one from the Materials Project"}, "values": {"sites": {"Np": {"Vzz_1e21_V_per_m2": null}, "Sb": {"Vzz_1e21_V_per_m2": -43.0, "asymmetry": 0.02, "Vzz_axis": "along c", "isotope": "121Sb", "quadrupole_coupling_size_MHz": 565, "highest_NQR_line_MHz": 170}, "Te": {"Vzz_1e21_V_per_m2": -3.35, "asymmetry": 0.2}}}, "ground_state": {"method": "r²SCAN+rVV10", "program": "dft", "energy_above_hull_meV_per_atom": 0, "magnetic_order": "antiferromagnetic"}, "notes_on_the_results": {"notes": ["In 10²¹ V/m², Vzz comes out as +3.06 (asymmetry 0.29) at Np. That isn't given as a value, since the f shell may be partly filled, and this calculation can't be relied on for which of its orbitals are filled.", "By Löwdin's projections, Sb's p orbital along the axis of Vzz holds 1.37 electrons, and the two across it 0.98 each on average. These counts move charge from anions to cations, so they compare only between sites with like neighbours, and to about 0.03 electron. In our tests such counts followed large changes of a gradient, but not always those of about 10%.", "At Te, a coarser mesh of k-points may change the gradient by up to a quarter, or by 0.04 × 10²¹ V/m² where it is small.", "The remaining notes are on the crystal's structure and ground state.", "In its magnetic order, a distortion strains the crystal by up to 0.7% and shifts atoms by up to 0.04 Å, which is averaged out in the structure that is given.", "The ground state's bands, in r²SCAN+rVV10, touch or overlap only slightly, and that functional can close a real gap.", "Spin–orbit coupling takes the ground state's density of states at the Fermi level from 0.15 to 0.19 per eV per atom."]}, "run_times": {"this_property": ["r²SCAN+rVV10 single point with electric field gradients, 2 runs (12 atoms, spin-polarised): 96 s (252 k-points) and 3.0 min (550 k-points) on 16 vCPUs (AMD EPYC).", "r²SCAN+rVV10 single point (12 atoms, 252 k-points, spin-polarised): 2.1 min on 16 vCPUs (AMD EPYC).", "Together these used 1.8 vCPU-hours."]}}